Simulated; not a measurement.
{"formula": "Nb4Mo3Ir", "space_group": "Pmmm", "property": "Mössbauer parameters", "of": {"nucleus": "193Ir"}, "method": {"name": "r²SCAN", "program": "dft", "known_error": "These runs use's own PAW data, which differ from the ground state's."}, "notes": ["Spin–orbit coupling is left out, which can move the gradients at and beside Ir. In our tests it moved some heavy elements' by next to nothing, and Bi's in Bi₂Se₃ by over half."], "values": {"sites": {"Ir": {"isomer_shift_mm_per_s": 1.5, "quadrupole_splitting_mm_per_s": 3.62, "Vzz_1e21_V_per_m2": 23.3, "asymmetry": 0.23, "Vzz_axis": "along a"}}}, "structure": {"cell": {"a": 3.225, "b": 4.538, "c": 9.042}, "sites": [["Nb", "1a", 0, 0, 0], ["Nb", "1c", 0, 0, 0.5], ["Nb", "2r", 0, 0.5, 0.2482], ["Mo", "1f", 0.5, 0.5, 0], ["Mo", "2s", 0.5, 0, 0.2555], ["Ir", "1h", 0.5, 0.5, 0.5]], "relaxed_in": "r²SCAN", "starting_structure": "a calculated one from the Alexandria database"}, "ground_state": {"method": "r²SCAN", "program": "dft", "energy_above_hull_meV_per_atom": 22, "magnetic_order": "none"}, "notes_on_the_results": {"notes": ["The parameters are for atoms at rest. Velocities are for the γ ray of 73 keV. The splitting has the sign of eQVzz, for the ground level's tabulated quadrupole moment Q of +751 mb (Stone, IAEA, INDC(NDS)-0833, 2021).", "By Löwdin's projections in the DFT code, Ir's d orbitals hold 7.86 electrons, and dxy + dx²−y² − (dxz + dyz)/2 − dz² is −0.02, with z along the axis of Vzz. These counts move charge from anions to cations, so they compare only between sites with like neighbours, and to about 0.03 electron. A positive imbalance makes Vzz more positive, but uneven p orbitals, which aren't counted, often outweigh it.", "The isomer shift is against Ir metal, from the density at the nucleus by a straight line that is fitted to the measured shifts of 7 sites. So few sites make the known error itself unsure, and five of them are complex ions, which we calculated in salts of our own choice."]}, "run_times": {"this_property": ["r²SCAN single point with electric field gradients (8 atoms, 2,964 k-points): 2.4 min on 4 vCPUs (Intel Xeon).", "r²SCAN single point with electric field gradients on a coarser k-mesh as a check (8 atoms, 1,400 k-points): 2.1 min on 4 vCPUs (Intel Xeon).", "r²SCAN single point (8 atoms, 640 k-points): 32 s on 4 vCPUs (AMD EPYC).", "Together these used 20 vCPU-minutes."]}}